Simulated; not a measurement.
{"formula": "SrCaSb4", "space_group": "Pm", "property": "plasma frequency and Fermi velocity", "method": {"name": "r²SCAN+rVV10", "program": "The DFT code and BoltzTraP2 26.3.1", "known_error": "In our tests on 28 metals, its plasma frequencies missed the measured ones by 13% in the median and were mostly too high, most of all in the magnets Fe and FeSn, at 1.7 and 2.6 times the measured."}, "notes": ["BoltzTraP2 interpolated the bands from 6604 irreducible k-points. The sums over the Fermi surface are at 300 K, without spin–orbit coupling. The plasma frequency is Drude's, unscreened. All electrons are taken to have one mean free path λ, which isn't calculated. Correlations that make electrons heavier are left out."], "caution": "Some of these results are doubtful; see the notes after them.", "structure": {"cell": {"a": 4.805, "b": 4.25, "c": 9.224, "beta": 105.08}, "sites": [["Sr", "1a", 0, 0, 0], ["Ca", "1b", 0.1331, 0.5, 0.4299], ["Sb", "1a", 0.3661, 0, 0.7243], ["Sb", "1a", 0.597, 0, 0.3413], ["Sb", "1b", 0.5558, 0.5, 0.1175], ["Sb", "1b", 0.7552, 0.5, 0.6875]], "relaxed_in": "r²SCAN+rVV10", "starting_structure": "a calculated one from the Open Quantum Materials Database"}, "values": {"plasma_frequency_eV": 1.28, "rms_fermi_velocity_1e5_m_per_s": 3.72, "resistivity_times_mean_free_path_1e-16_ohm_m2": 129, "lowest_plasma_frequency_eV": 0.75, "highest_plasma_frequency_eV": 1.62, "resistivity_times_mean_free_path_along_best_axis_1e-16_ohm_m2": 94.1, "resistivity_times_mean_free_path_along_worst_axis_1e-16_ohm_m2": 310}, "ground_state": {"method": "r²SCAN+rVV10", "program": "dft", "energy_above_hull_meV_per_atom": 3, "magnetic_order": "none"}, "notes_on_the_results": {"notes": ["The plasma frequency is 1.62 eV along b, 1.31 at 7° from a and 0.75 at 7° from the normal to the ab plane, with a root mean square of 1.28. On their own k-mesh, these sums have 0.14 states per eV and atom at the Fermi level.", "The resistivity times λ is 94.1 × 10⁻¹⁶ Ω m² along b, 107 at 11° from a and 310 at 11° from the normal to the ab plane, with a harmonic mean of 129.", "In this method it has few carriers, whose number rests on a slight overlap of the bands, so these figures are only rough."]}, "run_times": {"this_property": ["r²SCAN+rVV10 single point with band energies, 11 runs (6 atoms, 240 k-points): from 10 s (bands at 124 k-points) to 59 s (bands at 2,318 k-points) on 16 vCPUs (AMD EPYC), summing to 4.9 min.", "BoltzTraP2, band interpolation and Boltzmann transport, 4 runs (6 atoms): from 3 s (4 bands, 124 irreducible k-points) to 18 s (5 bands, 2,318 irreducible k-points) on 4 vCPUs (AMD EPYC), summing to 32 s.", "BoltzTraP2, band interpolation and Boltzmann transport (6 atoms, 5 bands, 6,604 irreducible k-points): 1.9 min on 32 vCPUs (Intel Xeon).", "Together these used 2.3 vCPU-hours."]}}